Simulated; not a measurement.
{"formula": "Ag4RhF7", "space_group": "C2/m", "property": "band gap", "method": {"name": "HSE06, without phonons or spin–orbit coupling, but for the values that name the coupling", "program": "dft", "known_error": "In our tests on 13 compounds of Ru, Rh or Os without moments, to which it gave under 2.3 eV, HSE06's gap was always wider than the measured one, by 0.35 eV on average."}, "notes": ["HSE06's band edges were sought on its k-mesh, at points where the ground state's bands lie at or near their edges, and where its own levels pointed to a narrower gap. So a place that symmetry doesn't fix is usually taken from those bands, and is only rough.", "Coordinates of k are in the reciprocal axes of the conventional cell."], "caution": "The crystal's structure or ground state is in some doubt; see the notes after the results.", "values": {"band_gap_eV": 1.97, "gap_type": "indirect", "valence_top_at": "near k = (0.97, 0.13, −0.5)", "conduction_bottom_at": "Γ", "least_direct_gap_eV": 2.07, "least_direct_gap_at": "zone-boundary point k = (1, 0, −0.5)", "band_gap_with_spin_orbit_eV": 1.93}, "structure": {"cell": {"a": 15.772, "b": 3.999, "c": 5.419, "beta": 100.03}, "sites": [["Ag", "4i", 0.3011, 0, 0.8248], ["Ag", "4i", 0.4058, 0, 0.4241], ["Rh", "2a", 0, 0, 0], ["F", "2b", 0, 0.5, 0], ["F", "4i", 0.0678, 0, 0.3415], ["F", "4i", 0.109, 0, -0.1319], ["F", "4i", 0.2597, 0, 0.2732]], "relaxed_in": "r²SCAN", "starting_structure": "a calculated one from the Alexandria database"}, "ground_state": {"method": "r²SCAN", "program": "dft", "energy_above_hull_meV_per_atom": 66, "band_gap_eV": 0.53, "magnetic_order": "none"}, "notes_on_the_results": {"notes": ["The gap with spin–orbit coupling is HSE06's, less the 0.04 eV that the coupling takes from the gap in r²SCAN on this structure.", "The remaining notes are on the crystal's structure and ground state.", "The crystal's relaxation moved far from the starting structure."]}, "run_times": {"this_property": ["HSE06 single point with band energies (12 atoms, 100 k-points, bands at 6 k-points): 42 s on 16 vCPUs (AMD EPYC).", "r²SCAN+SOC single point with band energies (12 atoms, 100 k-points, with a search for the band edges over many further k-points): 45 s on 16 vCPUs (Intel Xeon).", "Together these used 23 vCPU-minutes.", "Of these, the runs added for a study of the band edges with spin–orbit coupling (methods run: r²SCAN+SOC) used 12 vCPU-minutes.", "A calculation may also rest on runs that weren't added for it."]}}